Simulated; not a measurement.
{"formula": "Sr6MgRu2O12", "space_group": "C2/m", "property": "refractive index and optical absorption", "method": {"name": "r²SCAN by independent particles, moved to HSE06's gap, without excitons, local fields, phonons or spin–orbit coupling", "program": "dft", "known_error": "We have no test on magnets, and in our tests on 54 other crystals with direct gaps over 1.2 eV, it missed the refractive index measured below the gap by 3% on average."}, "notes": ["In a magnet one shift for all transitions is crude, and those within an ion's own shell, which colour many such crystals, are missing.", "The onsets share the error of HSE06's gap. In our one test on a magnet of a 4d or 5d metal HSE06's gap was about 2 eV wider than the measured one, and in 44 magnetic insulators of 3d metals it missed by 0.7 eV on average.", "Coordinates of k are in the reciprocal axes of the conventional cell.", "The remaining notes are on the crystal's structure and ground state.", "r²SCAN can choose the wrong magnetic order, or give one to a crystal that really has none."], "caution": "The crystal's structure or ground state is in some doubt; see the notes after the results.", "values": {"refractive_index_at_long_wavelengths": 2.24, "electronic_permittivity": 5.03, "refractive_index_at_589_nm": 2.48, "refractive_index_at_589_nm_by_polarisation": {"perpendicular to the ab plane": 2.3, "along b": 2.55, "along a": 2.58}, "birefringence_at_long_wavelengths": 0.128, "birefringence_at_589_nm": 0.284, "abbe_number": null, "onset_of_direct_absorption_at_1_per_μm_eV": 2.66, "onset_above_band_gap_eV": 0.06, "onset_of_direct_absorption_at_10_per_μm_eV": 2.72, "direct_absorption_at_589_nm_per_μm": 0, "efficiency_of_an_ideal_solar_cell_0.5_μm_thick_by_direct_absorption_percent": 9.6}, "structure": {"cell": {"a": 16.541, "b": 5.516, "c": 6.903, "beta": 113.54}, "sites": [["Sr", "4i", 0.1128, 0, 0.7081], ["Sr", "4i", 0.2084, 0, 0.2913], ["Sr", "4i", 0.4512, 0, 0.7107], ["Mg", "2a", 0, 0, 0], ["Ru", "4i", 0.334, 0, 0.001], ["O", "4e", 0.25, 0.25, 0], ["O", "4i", 0.057, 0, 0.3317], ["O", "4i", 0.281, 0, 0.6839], ["O", "4i", 0.3853, 0, 0.315], ["O", "8j", 0.086, 0.2585, -0.0002]], "relaxed_in": "r²SCAN", "starting_structure": "a guess, made by putting other elements into another crystal's structure, and relaxing or resizing it with learned potentials"}, "ground_state": {"method": "r²SCAN", "program": "dft", "energy_above_hull_meV_per_atom": 0, "magnetic_order": "antiferromagnetic"}, "notes_on_the_results": {"notes": ["Every transition is moved up by 1.11 eV, which makes the least direct gap 2.61 eV, as in HSE06. That is also its band gap, to within 0.02 eV.", "The transition across r²SCAN's least direct gap, at the zone-boundary point k = (1, 0, −0.5), is forbidden or nearly so: its Kane energy 2|p|²/m is under 0.01 eV. The first transition at that point whose mean Kane energy is 1 eV or more lies 1.89 eV higher.", "The polarisations' onsets lie close together: their spread, from where one reaches 1 per μm to where all do, is 0.02 eV.", "Up to 10 eV, the mean ε₂, smoothed, has peaks of 5.6 at 2.9 eV, 3.9 at 4.4 eV, 3.7 at 6.7 eV and 6.5 at 8.1 eV.", "The mean index rises by 0.4252 from 656 to 486 nm, for an Abbe number of 3.5, which doesn't count, since the crystal absorbs at or near those wavelengths.", "Sunlight (AM1.5G) offers 5.0 mA/cm² above the band gap of 2.60 eV, of which a film 500 nm thick on a mirror, with no reflection at its front, absorbs 4.5. With only the radiative loss of a perfect absorber with that gap, a film's efficiency would be 9.6%.", "The remaining notes are on the crystal's structure and ground state.", "Without a U, the gap in r²SCAN of a compound with moments on an open d shell can be several times too narrow.", "The ground state leaves out spin–orbit coupling, which is strong on Ru, and can change or remove the moments, and with them the order and any gap."]}, "run_times": {"this_property": ["HSE06 single point with band energies (21 atoms, 36 k-points, bands at 7 k-points, spin-polarised): 3.5 min on 16 vCPUs (AMD EPYC).", "r²SCAN single point with independent-particle optics, 2 runs (21 atoms, 144 k-points, spin-polarised): 77 s (1 k-point for the optics, 70 empty bands) and 18 min (103 empty bands) on 16 vCPUs (AMD EPYC).", "Together these used 6.0 vCPU-hours."]}}